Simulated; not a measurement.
{"formula": "LaNiSb3", "space_group": "Pbcm", "property": "relaxed structure and formation energy", "method": {"name": "r²SCAN", "program": "dft", "known_error": "On compounds other than oxides and halides in our tests, it missed measured formation enthalpies by 0.06 eV per atom and volumes by 1.6% on average. Its competing phases and elements may have used any of our builds. Put on one zero, their energies agreed within 0.13 meV per atom in nine of ten, but about one magnetic run in fifty ended in another state."}, "notes": ["The values with spin–orbit coupling rest on a further run, with no atom moved. All the others leave it out.", "The hull is built from a list of measured and predicted phases of these elements, in the same method. Most of those were relaxed by a learned potential and then loosely by DFT, which in a few left the potential's cell as it was.", "In our tests the cohesive energies of 22 transition metals missed by 0.4 eV per atom on average, and a compound carries its elements' errors in proportion.", "The states at the Fermi level are averaged over about 0.1 eV.", "A label such as La1 counts that element's sites, in the structure's order.", "The formation energy is relative to double hcp La, ferromagnetic fcc Ni and rhombohedral Sb.", "Our list of phases has no other structure of this formula, so none was compared."], "values": {"formation_energy_eV_per_atom": -0.721, "energy_above_hull_meV_per_atom": 8, "cohesive_energy_eV_per_atom": 3.97, "band_gap_eV": 0.0, "states_at_fermi_level_per_eV_per_atom": 0.27, "unenhanced_sommerfeld_coefficient_mJ_per_K2_per_mol_of_atoms": 0.64, "density_g_per_cm3": 7.48, "volume_Å3_per_atom": 24.99, "magnetic_order": "none", "formation_energy_with_spin_orbit_eV_per_atom": -0.721, "band_gap_with_spin_orbit_eV": 0.0, "states_at_fermi_level_with_spin_orbit_per_eV_per_atom": 0.28, "dimensions_of_bonding": 3, "is_polar": false, "nearest_neighbours_Å": {"Ni–Sb": 2.55, "Sb–Sb": 3.05, "La–Sb": 3.28}, "neighbours": {"La1": "9 Sb at 3.29 to 3.55 Å", "La2": "9 Sb at 3.28 to 3.39 Å and 2 Ni at 3.40 Å", "Ni": "6 Sb at 2.55 to 2.69 Å, 1 Ni at 2.82 Å and 1 La at 3.40 Å", "Sb1": "4 Ni (2 at 2.61 and 2 at 2.64 Å), 5 Sb (1 at 3.16, 2 at 3.20 and 2 at 3.39 Å) and 1 La at 3.55 Å", "Sb2": "2 Ni at 2.63 Å (105° apart), 1 Sb at 3.16 Å and 4 La (2 at 3.28 and 2 at 3.31 Å)", "Sb3": "2 Ni at 2.66 Å (64° apart), 1 Sb at 3.09 Å and 4 La (2 at 3.29, 1 at 3.35 and 1 at 3.36 Å)", "Sb4": "4 Ni (2 at 2.55 and 2 at 2.69 Å), 1 Sb at 3.09 Å and 1 La at 3.33 Å", "Sb5": "4 Sb (1 at 3.05, 1 at 3.09 and 2 at 3.13 Å) and 4 La at 3.37 to 3.42 Å"}, "lowest_mixture_of_other_formulas": [{"formula": "NiSb2", "space_group": "Pnnm", "share_of_atoms": 0.6, "formation_energy_eV_per_atom": -0.193, "structure_is_from": "the Materials Project"}, {"formula": "LaSb", "space_group": "Fm-3m", "share_of_atoms": 0.4, "formation_energy_eV_per_atom": -1.534, "structure_is_from": "the Materials Project"}], "energy_above_that_mixture_meV_per_atom": 8}, "measured": ["Measured at 298 K: a = 13.097 Å, b = 6.140 Å and c = 12.127 Å (Thomas et al., Inorganic Chemistry, 2007; COD 4307078). The relaxed volume is 2.5% larger. In the measured cell, the relaxed fractional coordinates put every atom within 0.17 Å of its measured place. One La atom's 2 nearest Ni in the measured crystal lie at a mean of 3.52 Å, and in the relaxed one the same atoms lie at a mean of 3.66 Å. Either the calculation or the measurement may be at fault, since published coordinates are often much less sure than the cell.", "Measured: volume 24.38 Å³/atom (298 K, diffraction)."], "structure": {"cell": {"a": 13.03, "b": 6.251, "c": 12.271}, "sites": [["La", "4c", 0.2009, 0.25, 0], ["La", "4d", 0.1968, 0.7223, 0.25], ["Ni", "8e", 0.4068, 0.5472, 0.6351], ["Sb", "4c", 0.4735, 0.25, 0], ["Sb", "4c", 0.7158, 0.25, 0], ["Sb", "4d", 0.2909, 0.2212, 0.25], ["Sb", "4d", 0.445, 0.5959, 0.25], ["Sb", "8e", 0.0027, 0.5135, 0.6239]], "relaxed_in": "r²SCAN", "before_relaxation": {"source": "a measured one from the Crystallography Open Database", "space_group": "Pbcm", "cell": {"a": 13.097, "b": 6.14, "c": 12.127}, "sites": [["La", "4c", 0.1999, 0.25, 0], ["La", "4d", 0.1959, 0.739, 0.25], ["Ni", "8e", 0.3975, 0.5302, 0.6364], ["Sb", "4c", 0.4755, 0.25, 0], ["Sb", "4c", 0.7148, 0.25, 0], ["Sb", "4d", 0.2899, 0.2487, 0.25], ["Sb", "4d", 0.4467, 0.6169, 0.25], ["Sb", "8e", 0.0013, 0.5075, 0.624]]}}, "notes_on_the_results": {"notes": ["DFT reaches this structure both by itself and after a learned potential has taken the relaxation's first steps. No distortion of lower symmetry was looked for, except any that an order of spins or orbitals brings, so the crystal may be unstable against one.", "The relaxed crystal is itself among the listed phases, one from the Materials Project, and the Materials Project or the COD lists a sample in its space group.", "No lower state came from starting with parallel or opposed spins."]}, "run_times": {"relaxation_and_ground_state": ["The learned potential PET-OMat, first guess at the structure, which DFT may not use (40 atoms): 14 s on 4 vCPUs (Intel Xeon).", "r²SCAN single point, 13 runs: from 13 s (40 atoms, 32 k-points, light settings) to 53 s (40 atoms, 32 k-points, spin-polarised, light settings) on 16 vCPUs (AMD EPYC), summing to 8.1 min.", "r²SCAN relaxation, 3 runs (40 atoms): from 29 s (16 k-points, 6 steps) to 83 s (90 k-points, 6 steps) on 16 vCPUs (AMD EPYC), summing to 3.0 min.", "r²SCAN single point with band energies (40 atoms, 60 k-points, bands at 68 k-points): 92 s on 16 vCPUs (AMD EPYC).", "r²SCAN single point with density of states (40 atoms, 45 k-points, 360-point k-mesh for the density of states): 68 s on 16 vCPUs (AMD EPYC).", "r²SCAN+SOC single point with density of states (40 atoms, 45 k-points, 360-point k-mesh for the density of states): 6.6 min on 16 vCPUs (AMD EPYC).", "Together these used 5.5 vCPU-hours."]}}